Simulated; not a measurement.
{"formula": "YMgScS4", "space_group": "Imma", "property": "lattice thermal conductivity", "of": {"temperature_K": 300}, "method": {"name": "the phonons' Boltzmann equation with three-phonon, four-phonon and isotope scattering, and wave-like tunnelling between branches, on forces from r²SCAN", "program": "The DFT code, phono3py 4.13 and FourPhonon 1.3, with our own scripts for the force constants", "known_error": "In our test of r²SCAN near 300 K on 44 crystals that are bonded in three dimensions, it lay typically 13% above single crystals' measured values and 50% above polycrystals', and one in ten was off by a factor of 2."}, "notes": ["Y and Sc are ordered here on sites with like surroundings, over which a real sample may mix them at random. The conductivity is the ordered model's. Scattering by disorder is left out, so the disordered alloy's may be several times lower, above all where it mixes unlike masses.", "The conductivity is a mean over directions, for the perfect lattice as it is at 0 K, whether or not that survives to this temperature.", "The force constants were fitted to the forces in 100 randomly displaced supercells, with Born charges found by perturbation theory with r²SCAN.", "The strongest bonds set the cubic forces' share, which says little of a loosely held atom.", "The carriers' medians are weighted by the heat that each mode carries, and that of the free path needn't be the product of the other two. These medians follow whichever modes still carry the heat, so more scattering can raise them.", "Branches are counted from the lowest at each wavevector.", "The phonons' mesh has 630 wavevectors, and a listed mode's share of the heat is that of all its equivalent wavevectors together. The modes nearest Γ also stand for the longer waves that the mesh misses, so their shares, and those of the lowest frequencies, depend on the mesh.", "Tunnelling between branches is in the conductivity, and is left out of the shares of the heat and of the medians.", "An element's sites are numbered in the order in which the structure lists them.", "Wavevectors q are in the reciprocal axes of the conventional cell.", "The remaining notes are on the crystal's structure and ground state.", "The gap in r²SCAN is typically 20 to 30% too narrow, by our tests."], "structure": {"cell": {"a": 7.642, "b": 7.774, "c": 10.908}, "sites": [["Y", "4a", 0, 0, 0], ["Mg", "4e", 0, 0.25, 0.6256], ["Sc", "4c", 0.25, 0.25, 0.25], ["S", "8h", 0, 0.0197, 0.2496], ["S", "8i", 0.246, 0.25, 0.0124]], "relaxed_in": "r²SCAN", "starting_structure": "a calculated one from the Alexandria database"}, "values": {"conductivity_W_per_m_K": 8.4, "conductivity_by_axis_W_per_m_K": {"a": 8.1, "b": 8.9, "c": 8.3}, "isotopically_pure_conductivity_W_per_m_K": 8.5, "conductivity_in_100_nm_grains_W_per_m_K": 4.3, "conductivity_by_axis_within_one_100_nm_grain_W_per_m_K": {"a": 4.0, "b": 4.7, "c": 4.0}, "frequency_below_which_heat_is_carried_in_100_nm_grains_cm-1": {"50%": 69, "90%": 225}, "percent_of_heat_by_the_lowest_three_branches_in_100_nm_grains": 58, "lattice_thermal_diffusivity_mm2_per_s": 5.2, "isochoric_heat_capacity_MJ_per_m3_K": 1.62, "heat_carriers": {"median_free_path_nm": 110, "median_speed_km_per_s": 2.9, "median_lifetime_ps": 34, "percent_of_heat_capacity_that_carries_half_the_heat": 0.63}, "frequency_below_which_heat_is_carried_cm-1": {"50%": 48, "90%": 142}, "percent_of_heat_by_frequency_cm-1": {"0 to 25": 15, "25 to 50": 38, "50 to 75": 23, "75 to 100": 8, "100 to 125": 4, "125 to 150": 3, "150 to 175": 2, "175 to 200": 1, "200 to 225": 1, "225 to 250": 2, "over 250": 3}, "percent_of_heat_by_branch": {"1": 23, "2": 35, "3": 18, "4": 4, "5": 3, "6": 3, "7 to 42": 14}, "modes_that_carry_the_most_heat": [{"branch": 2, "at": "q = (1/9, 1/7, 1/5)", "equivalent_wavevectors": 8, "frequency_cm-1": 34, "speed_km_per_s": 3.3, "lifetime_ps": 91, "percent_of_heat": 2.9}, {"branch": 3, "at": "q = (1/9, 0, 0)", "equivalent_wavevectors": 2, "frequency_cm-1": 29, "speed_km_per_s": 5.9, "lifetime_ps": 110, "percent_of_heat": 2.8}, {"branch": 3, "at": "q = (1/9, 0, 1/5)", "equivalent_wavevectors": 4, "frequency_cm-1": 48, "speed_km_per_s": 6.0, "lifetime_ps": 46, "percent_of_heat": 2.6}, {"branch": 1, "at": "q = (0, 0, 1/5)", "equivalent_wavevectors": 2, "frequency_cm-1": 21, "speed_km_per_s": 3.3, "lifetime_ps": 230, "percent_of_heat": 2.6}, {"branch": 2, "at": "q = (0, 1/7, 0)", "equivalent_wavevectors": 2, "frequency_cm-1": 21, "speed_km_per_s": 3.4, "lifetime_ps": 210, "percent_of_heat": 2.5}, {"branch": 1, "at": "q = (1/9, 1/7, 0)", "equivalent_wavevectors": 4, "frequency_cm-1": 27, "speed_km_per_s": 3.4, "lifetime_ps": 130, "percent_of_heat": 2.4}, {"branch": 3, "at": "q = (0, 1/7, 0)", "equivalent_wavevectors": 2, "frequency_cm-1": 38, "speed_km_per_s": 6.1, "lifetime_ps": 64, "percent_of_heat": 2.4}, {"branch": 2, "at": "q = (1/9, 0, 0)", "equivalent_wavevectors": 2, "frequency_cm-1": 17, "speed_km_per_s": 3.5, "lifetime_ps": 250, "percent_of_heat": 2.2}], "heat_capacity_weighted_anharmonic_linewidth_percent_of_frequency": 1.1, "cubic_forces_at_classical_thermal_displacements_percent_of_harmonic": 19, "four_phonon_percent_of_heat_carrying_phonons_scattering": 6, "tunnelling_percent_of_conductivity": 3}, "ground_state": {"method": "r²SCAN", "program": "dft", "energy_above_hull_meV_per_atom": 16, "magnetic_order": "none"}, "notes_on_the_results": {"notes": ["The conductivity would be 6% higher without four-phonon scattering, and unchanged in the relaxation-time approximation.", "Our own correction for the longest sound waves, which phono3py's mesh samples poorly, gives 14% of the conductivity.", "The grains' walls are taken to scatter every phonon. The conductivity in grains includes 0.29 W/(m K) of tunnelling, which was calculated again with the walls' scattering added to the modes' widths. The values by axis within one grain include tunnelling.", "Tunnelling isn't calculated again for the mean values without four-phonon scattering and with one isotope of each element, but is held at 0.29 W/(m K).", "By the fitted force constants, the lowest optical mode at Γ is 71 cm⁻¹, with 61% of its kinetic energy on Y, 28% on S (21% on S2) and 12% on Sc; and the lowest mode of the waves that double the cell, at q = (1/2, 0, 1/2), is 52 cm⁻¹, moving the atoms mostly along b, with 61% of its kinetic energy on Y and 34% on S (28% on S2). A mode can be low because its atoms are heavy, so these shares needn't show which atom is held most loosely.", "A separate calculation of its harmonic spectrum, by frozen waves, found no imaginary mode at its own wavevectors."]}, "run_times": {"this_property": ["Drawing of randomly displaced supercells: 2 s on 4 vCPUs (AMD EPYC).", "r²SCAN single point, 104 runs: from 7 s (42 atoms, 9 k-points) to 25 s (70 atoms, 12 k-points) on 16 vCPUs (AMD EPYC), summing to 24 min.", "r²SCAN DFPT permittivity and Born charges with their ground state (14 atoms, 48 k-points, further k-points of its own for the field's response): 20 s on 16 vCPUs (AMD EPYC).", "phono3py and FourPhonon, phonon Boltzmann transport with three-phonon scattering and randomly sampled four-phonon processes, after a fit of force constants to given forces (14 atoms, 630 three-phonon q-points): 3.8 min on 16 vCPUs (AMD EPYC).", "Together these used 7.5 vCPU-hours."]}}